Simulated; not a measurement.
{"formula": "Mg(VO)2(PO4)2", "space_group": "P2_1/c", "property": "surface energy and band edges", "of": {"face": "(0 1 1)", "terminations": ["O, with half a plane of Mg at 0.25 Å and VO at 0.82 Å beneath it as cut", "O, with half a plane of Mg at 0.25 Å and VO at 0.82 Å beneath it as cut"]}, "method": {"name": "r²SCAN+U (U = 1 eV on V) on a slab, with HSE06 for the band edges that are marked so", "program": "dft", "known_error": "Magnets with a gap are untested, and on ten faces of other crystals ionisation energies were on average 0.8 eV too low in r²SCAN and 0.4 eV off in HSE06, and up to 1.7 and 1.1 too low. No slab in those tests had a U."}, "notes": ["The slab was started in the crystal's magnetic order, and no other was tried at the face.", "The band edges are the crystal's own, and leave out the face's states in the gap, which either side may hold.", "The moments are sizes, for each element's outermost atoms, however deep those lie. Each is within a sphere whose radius is about 0.4 of its atom's shortest bond, so a change in that bond at the face changes the value by that alone.", "The cut isn't flat, but goes round some atoms.", "The cut breaks 9.1 Mg–O (2.05 to 2.07 Å) and 6.1 V–O (2.05 to 2.27 Å) bonds per nm², for the two new faces together.", "The slab's two sides end in the same planes, but their atoms may lie differently, so its energy and stress are their means, and any pair of numbers has one for each.", "The slab is bare and stoichiometric. A learned potential (PET-OMat) chose its cut and starting positions, from which r²SCAN+U relaxed it, with its middle held. A reconstruction may have been missed.", "The remaining notes are on the crystal's structure and ground state.", "r²SCAN+U can choose the wrong magnetic order, or give one to a crystal that really has none.", "A U can give moments to a compound with one d electron that really has none, as it does the metal SrVO₃, and VO₂, whose ions really pair."], "caution": "Some of these results are doubtful; see the notes after them.", "structure": {"cell": {"a": 6.326, "b": 7.325, "c": 7.367, "beta": 90.28}, "sites": [["Mg", "2a", 0, 0, 0], ["V", "4e", 0.2588, 0.2197, 0.6702], ["P", "4e", 0.2503, 0.6211, 0.8741], ["O", "4e", 0.0582, 0.7489, 0.382], ["O", "4e", 0.2208, 0.0051, 0.2073], ["O", "4e", 0.2318, 0.1621, 0.8857], ["O", "4e", 0.2621, 0.508, 0.0471], ["O", "4e", 0.4438, 0.744, 0.8542]], "relaxed_in": "r²SCAN+U (U = 1 eV on V)", "starting_structure": "a guess, made by putting other elements into another crystal's structure, and relaxing or resizing it with learned potentials", "slab": {"atoms": 90, "thickness_A": 15.6, "surface_cell": {"a": 6.33, "b": 10.39, "gamma": 90.2}}}, "values": {"mean_surface_energy_J_per_m2": 0.94, "ionisation_energy_eV": [6.77, 5.97], "electron_affinity_eV": [4.95, 4.16], "ionisation_energy_hse06_eV": [7.9, 7.13], "electron_affinity_hse06_eV": [4.47, 3.7], "filled_surface_states_above_valence_top_eV": 0.42, "empty_surface_states_below_conduction_bottom_eV": 0.34, "mean_tensile_surface_stress_averaged_over_directions_N_per_m": -0.3, "outer_atoms_move_out_from_slab_middle_A": [{"O": 0.06}, {"O": 0.53}], "moment_within_spheres_of_topmost_atoms_μB": [{"V": 0.73}, {"V": 0.71}], "their_moment_within_spheres_in_the_crystal_μB": [{"V": 0.73}, {"V": 0.73}]}, "ground_state": {"method": "r²SCAN+U", "program": "dft", "energy_above_hull_meV_per_atom": 0, "magnetic_order": "antiferromagnetic"}, "notes_on_the_results": {"notes": ["Relaxing moves O atoms by up to 2.7 Å, so the values are of a face that has rearranged, and may no longer end as it was cut.", "In HSE06 the crystal and the slab may have their open shells in different states, so its band edges are less sure.", "In the slab's middle, the orbitals that have a U started from the crystal's own filling. Near its faces they went on from a thinner slab's, which had started from that too. The free atoms were slightly shaken. Some or all of the outer V ions ended in another filling than the crystal's. The outer ions' other fillings weren't searched, and one may lie lower."]}, "run_times": {"this_property": ["The learned potential PET-OMat, first guess at the structure, which DFT may not use (30 atoms): 9 s on 4 vCPUs (Intel Xeon).", "The learned potential PET-OMat, screening and relaxations of candidate slabs, 4 runs: from 3.8 min (at most 96 atoms, 1 face) to 12 min (at most 200 atoms, 5 faces) on 16 vCPUs, summing to 31 min.", "r²SCAN+U relaxation in a fixed cell, 8 runs (spin-polarised): from 38 s (30 atoms, 54 k-points, 7 steps) to 6.5 min (90 atoms, 4 k-points, cell with vacuum, 17 steps) on 16 vCPUs, summing to 20 min.", "r²SCAN+U single point, 11 runs (spin-polarised): from 15 s (30 atoms, 54 k-points) to 2.3 min (90 atoms, 8 k-points, cell with vacuum) on 16 vCPUs (Intel Xeon), summing to 11 min.", "r²SCAN+U single point with band energies, 3 runs (spin-polarised): from 16 s (30 atoms, 24 k-points, bands at 1 k-point) to 3.7 min (90 atoms, 8 k-points, bands at 17 k-points, cell with vacuum) on 16 vCPUs (Intel Xeon), summing to 6.8 min.", "HSE06 single point with band energies (30 atoms, 24 k-points, bands at 4 k-points, spin-polarised): 75 s on 16 vCPUs (AMD EPYC).", "HSE06 single point, 2 runs (60 atoms, 4 k-points, spin-polarised, cell with vacuum): 59 to 69 min each on 16 vCPUs (Intel Xeon).", "Together these used 53 vCPU-hours.", "These runs were for 3 cuts of its faces together."]}}